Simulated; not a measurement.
{"formula": "RbNiRuBr6", "space_group": "P312", "property": "magnetic ground state among collinear orders", "method": {"name": "r²SCAN+U+rVV10 (U = 2.4 eV on Ni)", "program": "dft", "known_error": "On oxides and halides with a U in our tests, it told rightly whether a magnet has a net moment or is an antiferromagnet in 158 of 184, missed measured ordered moments by 0.3 μB on average, and gave an order to 10 of 11 that really have none. Its competing phases and elements may have used any of our builds. Put on one zero, their energies agreed within 0.13 meV per atom in nine of ten, but about one magnetic run in fifty ended in another state."}, "notes": ["The moments are spins alone, and a site's is that within a sphere whose radius is about 0.4 of its atom's shortest bond. That holds only a third to three quarters of a 4d or 5d ion's spin."], "caution": "Some of these results are doubtful; see the notes after them.", "values": {"magnetic_order": "antiferromagnetic", "kind_of_order_is_decided_in_this_method": true, "net_moment_μB_per_formula_unit": 0.0, "site_moments_μB": {"Ni": [1.63, -1.63], "Ru": [0.74, -0.74], "Br": [0.07, -0.07, 0.04, -0.04]}, "list_of_orders_from_another_structure_or_filling": [{"order": "the ground state's order (spins opposed in 1/3 of the Ni–Ru pairs at 3.76 Å and all of the Ni–Ni pairs at 7.69 Å)", "energy_meV_per_magnetic_atom": -58}, {"order": "spins opposed in 1/3 of the Ni–Ru pairs at 3.76 Å and none of the Ni–Ni pairs at 7.69 Å", "energy_meV_per_magnetic_atom": -58}, {"order": "spins opposed in 2/3 of the Ni–Ru pairs at 3.76 Å and all of the Ni–Ni pairs at 7.69 Å", "energy_meV_per_magnetic_atom": -57}, {"order": "Ni opposed to Ru (spins opposed in all of the Ni–Ru pairs at 3.76 Å and none of the Ni–Ni pairs at 7.69 Å)", "energy_meV_per_magnetic_atom": -2.6}, {"order": "parallel spins", "energy_meV_per_magnetic_atom": 0}]}, "structure": {"cell": {"a": 6.517, "c": 7.669}, "sites": [["Rb", "1a", 0, 0, 0], ["Ni", "1d", "1/3", "2/3", 0.5], ["Ru", "1f", "2/3", "1/3", 0.5], ["Br", "6l", 0.3668, 0.0047, 0.3122]], "relaxed_in": "r²SCAN+U+rVV10 (U = 2.4 eV on Ni)", "starting_structure": "a calculated one from the Alexandria database"}, "ground_state": {"method": "r²SCAN+U+rVV10", "program": "dft", "energy_above_hull_meV_per_atom": 59}, "notes_on_the_results": {"notes": ["By their coarse meshes of k-points, the list's energies can be several meV off.", "Spins are opposed in 1/3 of the Ni–Ru pairs at 3.76 Å. The spins form (101) layers 1.5 to 3.0 Å apart, two up and two down.", "This is the lowest state found from 13 collinear starts. The list's distances and energies, per Ni or Ru atom, are from rougher runs with fewer k-points, on the structure to which parallel spins first relaxed. With the two compared states relaxed and with the full k-points, this state lies 4.2 meV per Ni or Ru atom below parallel spins. The list leaves out further states, from −57 up. In the list, the states at −2.6 and 0 are metals.", "Parallel spins gain 59 meV per Ni or Ru atom on leaving the crystal's symmetry, under which the electrons share a degenerate level's orbitals equally. That comes from filling some of those orbitals rather than others, together with the distortion, and mostly from the filling if the atoms hardly move. The comparison of the orders allows for it.", "In its magnetic order, a distortion strains the crystal by up to 0.4% and shifts atoms by up to 0.03 Å, which is averaged out in the structure that is given. Before that averaging, Ru has 6 Br (2 at 2.48, 2 at 2.52 and 2 at 2.53 Å).", "The list is from before parallel spins gained 59 meV per Ni or Ru atom, so its differences hold much of that gain, and aren't couplings of the spins.", "The crystal has moments on Ru, which has no U, and in our tests on such compounds the gap in r²SCAN+U+rVV10 was typically a third of HSE06's.", "The ground state leaves out spin–orbit coupling, which is strong on Ru, and can change or remove the moments, and with them the order and any gap."]}}